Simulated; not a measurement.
{"formula": "Pb2O3", "space_group": "P2_1/c", "property": "relaxed structure and ground state", "method": {"name": "BLYP", "program": "dft", "in_general": "The crystal is relaxed with density functional theory in a plane-wave PAW code, using BLYP, a GGA functional, with spin. DFT starts from a learned potential's guess (PET-MAD or PET-OMat) where that lies near the starting structure, and from the starting structure too where the guess goes far. A few collinear magnetic orders are tried wherever a moment survives, and the relaxation keeps the starting symmetry unless such an order lowers it. All this is at 0 K, for perfectly ordered crystals, without zero-point energy, spin–orbit coupling, a Hubbard U or long-range dispersion forces.", "caveats": ["Spin–orbit coupling, which is left out, may narrow or close this gap. In our tests on 186 insulators with lead, pooled over methods from PBE and r²SCAN to hybrids and G₀W₀, it took 0.3 eV off the gap in the median, and up to 1.4."]}, "structure": {"cell": {"a": 7.822, "b": 5.865, "c": 8.104, "beta": 112.24}, "sites": [["Pb", "4e", 0.0875, 0.2458, 0.1138], ["Pb", "4e", 0.3813, 0.7485, 0.8408], ["O", "4e", 0.0652, 0.0668, 0.3583], ["O", "4e", 0.1887, 0.5923, 0.5514], ["O", "4e", 0.3663, 0.1292, 0.7555]], "relaxed_in": "BLYP", "starting_structure": "a calculated one from the Materials Project", "before_relaxation": {"space_group": "P2_1/c", "cell": {"a": 7.601, "b": 5.681, "c": 7.851, "beta": 112.93}, "sites": [["Pb", "4e", 0.0886, 0.2456, 0.1171], ["Pb", "4e", 0.3877, 0.7417, 0.8539], ["O", "4e", 0.0663, 0.0675, 0.3596], ["O", "4e", 0.1906, 0.5912, 0.5504], ["O", "4e", 0.3687, 0.1269, 0.7651]]}}, "values": {"volume_Å3_per_atom": 17.21, "density_g_per_cm3": 8.92, "formation_energy_eV_per_atom": -0.983, "band_gap_eV": 0.92, "least_direct_gap_eV": 1.05, "magnetic_order": "none"}, "notes_on_the_results": {"notes": ["Relaxed Pb₂O₃: space group P2_1/c, 20 atoms in the primitive cell, 17.21 Å³ per atom, 8.92 g/cm³", "Neighbours: Pb1 has 6 O at 2.17 to 2.31 Å [PbO₆ octahedron, angles 80 to 98°]. Pb2 has 4 O (3 at 2.33 to 2.48 and 1 at 2.83 Å) [PbO₄, with angles of 82 to 162°; 2 more O at 3.13 to 3.20 Å]. O1 has 3 Pb (2 at 2.29 and 1 at 2.31 Å). O2 has 4 Pb (3 at 2.25 to 2.44 and 1 at 2.83 Å). O3 has 3 Pb (1 at 2.17, 1 at 2.33 and 1 at 2.48 Å). The shortest Pb–Pb distance is 3.42 Å.", "Formation energy: −0.983 eV per atom, from fcc Pb (space group Fm-3m) and O₂ molecules.", "Magnetism: no moments survive from a start with parallel spins.", "Band gap (BLYP): 0.92 eV, indirect, from a point near k = (0.05, 0.17, −0.05) to the zone-boundary point k = (0.5, 0, 0). The least direct gap is 1.05 eV, at a point near k = (0.28, 0.04, −0.21). Spin–orbit coupling, which is left out, may narrow or close this gap. In our tests on 186 insulators with lead, pooled over methods from PBE and r²SCAN to hybrids and G₀W₀, it took 0.3 eV off the gap in the median, and up to 1.4. Here k is in the reciprocal axes of the conventional cell."]}, "run_times": {"this_calculation": ["BLYP single point, 2 runs (20 atoms): 21 s (36 k-points, spin-polarised) and 28 s (120 k-points) on 4 vCPUs (AMD EPYC).", "BLYP relaxation (20 atoms, 36 k-points, 8 steps): 8 s on 16 vCPUs (AMD EPYC).", "BLYP single point with band energies, 2 runs (20 atoms, 72 k-points): 10 s (bands at 137 k-points) and 12 s (bands at 37 k-points) on 16 vCPUs (AMD EPYC).", "BLYP single point with band energies (20 atoms, 72 k-points, bands at 27 k-points): 40 s on 4 vCPUs (AMD EPYC).", "Together these used 14 vCPU-minutes."]}}